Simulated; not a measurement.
{"formula": "SrMn(SeO4)2", "space_group": "R-3", "property": "band gap", "method": {"name": "HSE06, without phonons or spin–orbit coupling", "program": "dft", "known_error": "In our tests on eight chalcogenides of divalent manganese, HSE06 missed the measured gap by 0.3 eV on average, and was about 1 eV too narrow in the one oxide."}, "notes": ["The least direct gap is taken within one spin.", "Excitations within a partly filled d shell can absorb light far below this gap.", "Coordinates of k are in the reciprocal axes of the conventional cell.", "The remaining notes are on the crystal's structure and ground state.", "r²SCAN+U can choose the wrong magnetic order, or give one to a crystal that really has none."], "caution": "The crystal's structure or ground state is in some doubt; see the notes after the results.", "values": {"band_gap_eV": 3.92, "gap_type": "indirect", "valence_top_at": "zone-boundary point k = (0.5, 0, 0.5)", "conduction_bottom_at": "Γ", "least_direct_gap_eV": 4.13, "least_direct_gap_at": "Γ", "sizes_of_the_largest_moments_within_atomic_spheres_μB": {"Mn": 4.31}}, "structure": {"cell": {"a": 5.021, "c": 21.846}, "sites": [["Sr", "3a", 0, 0, 0], ["Mn", "3b", 0, 0, 0.5], ["Se", "6c", 0, 0, 0.2483], ["O", "6c", 0, 0, 0.3237], ["O", "18f", 0.009, 0.3188, 0.7735]], "relaxed_in": "r²SCAN+U (U = 1.7 eV on Mn)", "starting_structure": "a calculated one from the Alexandria database"}, "ground_state": {"method": "r²SCAN+U", "program": "dft", "energy_above_hull_meV_per_atom": 81, "band_gap_eV": 2.81, "magnetic_order": "ferromagnetic", "kind_of_order_is_decided_in_this_method": false}, "notes_on_the_results": {"notes": ["Both edges belong to the majority spin.", "The remaining notes are on the crystal's structure and ground state.", "The magnetic order is undecided, since the lowest states are too close to rank with confidence.", "The gap depends on the order: in r²SCAN+U and on the same k-points, another state, with opposed spins and no net moment, has a gap that is 0.12 eV wider."]}, "run_times": {"this_property": ["HSE06 single point with band energies (12 atoms, 49 k-points, bands at 4 k-points, spin-polarised): 37 s on 16 vCPUs (AMD EPYC)."]}}